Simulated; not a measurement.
{"formula": "LaScPt2Cu", "space_group": "I-4m2", "property": "Bader charges", "method": {"name": "r²SCAN, with Bader's analysis of the density", "program": "our DFT code", "known_error": "In our tests on over 100 crystals, our DFT code's and VASP's mean charges of an element differed by 0.01 e in the median, and by about 0.3 e at most, in perchlorates, where our DFT code's match a calculation with all the electrons."}, "notes": ["A Bader charge is not an oxidation state: in a salt it's usually smaller, and in an alloy it also counts how the atoms share the space.", "Our own script averages the atoms' charges, and gives any maximum of the density on a bond between two like atoms of a non-metal or metalloid to those atoms.", "Electrons between the atoms, as in an electride, count as an atom's unless the density has a maximum there.", "The values leave out spin–orbit coupling."], "values": {"mean_charges_e": {"La": 1.6, "Sc": 1.61, "Pt": -1.49, "Cu": -0.24}, "mean_basin_volumes_Å3": {"La": 20.9, "Sc": 11.0, "Pt": 26.4, "Cu": 16.6}}, "structure": {"cell": {"a": 3.994, "c": 12.709}, "sites": [["La", "2a", 0, 0, 0], ["Sc", "2c", 0, 0.5, 0.25], ["Pt", "4e", 0, 0, 0.391], ["Cu", "2d", 0, 0.5, 0.75]], "relaxed_in": "r²SCAN", "starting_structure": "a calculated one from the Alexandria database"}, "ground_state": {"method": "r²SCAN", "program": "our DFT code", "energy_above_hull_meV_per_atom": 64, "magnetic_order": "none"}, "run_times": {"this_property": ["Our DFT code, r²SCAN single point with Bader charges (5 atoms, 864 k-points): 19 s on 4 vCPUs (AMD EPYC)."]}}